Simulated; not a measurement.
{"reaction": "InCl2(NCO) → InCl2 + NCO", "what": "Loss of NCO from dichloro(isocyanato)indium as a radical, in the gas", "ligands": {"NCO": "isocyanato"}, "about": "Each species is calculated as one uncharged molecule in vacuum, in its lowest form found, whatever its form in a real solid, liquid or vapour. Molecules are chosen to fill series, and some have never been made.", "series": ["Loss of NCO from MCl2(NCO) as a radical, in the gas", "Loss of X from InCl2X as a radical, in the gas", "Loss of NCO from In(NCO)Z2 as a radical, in the gas"], "method": {"program": "The DFT code, in Gaussian basis sets, with all electrons and scalar relativity (X2C).", "structures": "Shapes, conformers and spins were searched with the learned potential OrbMol-v2. The lowest few of each spin were then relaxed in PBE0-D3(BJ), which also gave the harmonic vibrations. That used x2c-TZVPPall on C and H, and the energies' basis on other atoms.", "energies": "Single points on those structures, each with a search for lower electronic states, in x2c-TZVPPall (quadruple zeta from K on) with added diffuse functions, and with no counterpoise correction. Open shells are unrestricted, and so is a singlet where that lowers it. Each species has the spin that is lowest in ωB97M-V, which is the main method. ωB97M(2) is a double hybrid.", "CCSD(T)": "On restricted Hartree–Fock orbitals, in x2c-TZVPPall, plus MP2's change on going to x2c-QZVPPall with added diffuse functions. Hf to Hg instead have cc-pwCVTZ-PP and cc-pwCVQZ-PP, with core potentials. The valence is correlated, with any shells just under it, and the rest is frozen. It isn't extrapolated to a complete basis.", "thermal_terms": "An ideal gas at 1 bar, of rigid rotors with PBE0-D3(BJ)'s unscaled harmonic vibrations. The entropy of modes under about 100 cm⁻¹ is damped by Grimme's formula. Only one conformer counts, so entropies and free energies of floppy molecules are rough. All the methods share these terms, and the spin–orbit shift.", "charges_and_bond_orders": "Intrinsic charges and spin populations come from the DFT code's own form of intrinsic atomic orbitals, and bond orders are Wiberg–Mayer indices in similar orbitals.", "spin_orbit_coupling": "Its shift is that of self-consistent two-component PBE0, in a triple-zeta basis with spin–orbit core potentials on heavy atoms. A light degenerate radical has its first-order lowering instead, and a free F, Cl or Br atom has its hydride's shift plus that lowering (an atom's from the DFT code's built-in PBE atom)."}, "check_against_measurements": "This reaction counts as unchecked, as the check had too few cases like it. On 36 measured main-group bond enthalpies (nearly all to H, halogens or alkyls, and none of them to Ga or In), ωB97M-V is off by a mean of 10 kJ/mol (3.1%), and passes the marks that were set beforehand.", "check_of_the_search": "Of 139 random reactions that were searched again, with 2.5 times the effort and other random starts, 0 of 263 species and 2 of 32 saddles came out over 4 kJ/mol lower. The largest fall in a barrier was 41 kJ/mol (13%). The reaction enthalpies moved by a mean of 0.1 kJ/mol (0.04%). That leaves out 1 whose repeat hadn't ended.", "products_less_reactants": {"enthalpy_at_298_K_kJ_per_mol": {"ωB97M-V": 340.8, "PBE0-D3(BJ)": 331.7, "r²SCAN-D4": 323.0, "ωB97M(2)": 348.3, "CCSD(T)": 342.1}, "agreement": "The 5 values agree on its sign. They span 25 kJ/mol, or 7% of ωB97M-V's.", "its_parts_kJ_per_mol": {"ωB97M-V electronic energy": 349.3, "spin–orbit shift": -0.5, "PBE0-D3(BJ) zero-point energy": -9.0, "heating to 298 K": 0.9}, "PBE0-D3(BJ)_entropy_at_298_K_J_per_mol_K": 157, "ωB97M-V_Gibbs_energy_at_1_bar_kJ_per_mol": {"298 K": 294, "500 K": 260, "700 K": 226}, "D3(BJ)_dispersion's_part_of_PBE0's_value_kJ_per_mol": 5.8}, "the_broken_bond_in_PBE0-D3(BJ)": {"ligand": "NCO", "distances_Å": {"In–N": 2.006}, "bond_order": 0.73, "relaxed_force_constant_N_per_m": 264, "ligand's_intrinsic_charge_e": -0.46, "ligand's_Bader_charge_e": -0.61, "electronic_energy_to_part_the_unrelaxed_fragments_kJ_per_mol": 345, "their_relaxation_afterwards_kJ_per_mol": {"the rest": -5, "the ligand": -2}}, "ceilings_on_the_rate": {"method": "A rough ceiling, as no path was searched: the equilibrium constant, times the rate at which the two products would rejoin if every collision of hard spheres 5 Å across did so, and at most kT/h. A barrier to rejoining, a change of spin or the need to line up makes the real rate lower, perhaps by powers of ten. It's the forward rate alone, in the high-pressure limit, so a small molecule at a reactor's pressure can be far slower, and a surface far faster. The rates aren't checked against measurements, and an error of 10 kJ/mol changes one 8-fold at 300 °C. The methods share their entropies, whose error can be tenfold too, and isn't in the spread.", "200 °C": {"log10_of_the_rate_per_s": {"ωB97M-V": -19.4, "PBE0-D3(BJ)": -18.4, "r²SCAN-D4": -17.4, "ωB97M(2)": -20.2, "CCSD(T)": -19.5}, "spread_across_methods_in_powers_of_ten": 2.8, "in_ωB97M-V": {"set_by": "the products' parting", "ΔH_kJ_per_mol": 339, "log10_of_the_prefactor_of_exp(−ΔH/RT)_per_s": 18.1}}, "300 °C": {"log10_of_the_rate_per_s": {"ωB97M-V": -12.8, "PBE0-D3(BJ)": -12.0, "r²SCAN-D4": -11.2, "ωB97M(2)": -13.5, "CCSD(T)": -12.9}, "spread_across_methods_in_powers_of_ten": 2.3, "in_ωB97M-V": {"set_by": "the products' parting", "ΔH_kJ_per_mol": 339, "log10_of_the_prefactor_of_exp(−ΔH/RT)_per_s": 18.1}}, "400 °C": {"log10_of_the_rate_per_s": {"ωB97M-V": -8.2, "PBE0-D3(BJ)": -7.5, "r²SCAN-D4": -6.8, "ωB97M(2)": -8.7, "CCSD(T)": -8.3}, "spread_across_methods_in_powers_of_ten": 2.0, "in_ωB97M-V": {"set_by": "the products' parting", "ΔH_kJ_per_mol": 338, "log10_of_the_prefactor_of_exp(−ΔH/RT)_per_s": 18.0}}}, "species": [{"species": "InCl2(NCO)", "name": "dichloro(isocyanato)indium", "formula": "CCl2InNO", "spin": "singlet", "starts_relaxed": {"by the learned potential": 24, "by DFT, until clearly higher": 3}, "in_PBE0-D3(BJ)": {"bonds_to_the_centre": [{"ligand": "Cl", "count": 2, "distances_Å": {"In–Cl": 2.287}, "bond_order": 0.95, "relaxed_force_constant_N_per_m": 239, "ligand's_intrinsic_charge_e": -0.34}, {"ligand": "NCO", "count": 1, "distances_Å": {"In–N": 2.006}, "bond_order": 0.73, "relaxed_force_constant_N_per_m": 264, "ligand's_intrinsic_charge_e": -0.46}], "angles_degrees": {"Cl–In–Cl": [121], "Cl–In–N": [118, 120]}, "centre's_charge_e": {"intrinsic": 1.14, "Bader": 1.7}, "dipole_moment_D": 1.08, "highest_filled_level_eV": -9.0, "orbital_gap_eV": 6.18, "zero_point_energy_kJ_per_mol": 40.2, "entropy_at_298_K_J_per_mol_K": 386, "strongest_harmonic_infrared_bands_[cm⁻¹,km/mol]": [[400, 69], [464, 65], [679, 23], [1419, 26], [2330, 1516]], "atoms_Å": "In 0.000 0.000 0.000; Cl -0.328 1.028 -2.017; Cl 2.033 -0.907 0.562; O -1.904 -0.998 3.443; C -1.684 -0.569 2.384; N -1.539 -0.095 1.283"}}, {"species": "InCl2", "name": "indium dichloride", "formula": "Cl2In", "spin": "doublet", "⟨S²⟩_in_ωB97M-V": 0.755, "starts_relaxed": {"by the learned potential": 8, "by DFT, until clearly higher": 3}, "in_PBE0-D3(BJ)": {"bonds_to_the_centre": [{"ligand": "Cl", "count": 2, "distances_Å": {"In–Cl": 2.352}, "bond_order": 0.95, "relaxed_force_constant_N_per_m": 178, "ligand's_intrinsic_charge_e": -0.36}], "angles_degrees": {"Cl–In–Cl": [119]}, "centre's_charge_e": {"intrinsic": 0.72, "Bader": 1.12}, "centre's_intrinsic_spin_population": 0.67, "dipole_moment_D": 2.57, "highest_filled_level_eV": -7.11, "orbital_gap_eV": 2.65, "zero_point_energy_kJ_per_mol": 4.5, "entropy_at_298_K_J_per_mol_K": 312, "strongest_harmonic_infrared_bands_[cm⁻¹,km/mol]": [[320, 19], [349, 82]], "atoms_Å": "In 0.000 0.000 0.000; Cl -2.211 -0.617 0.513; Cl 1.285 -1.389 -1.397"}}, {"species": "NCO", "name": "the neutral radical of the isocyanato ligand", "formula": "CNO", "smiles": "[N]=C=O", "spin": "doublet", "⟨S²⟩_in_ωB97M-V": 0.764}], "run_times": ["search over shapes, conformers and spins, with the learned potential OrbMol-v2, 3 runs (3 to 6 atoms): 10 to 33 s each on 4 vCPUs (AMD EPYC).", "PBE0-D3(BJ) relaxations and vibrations, in the DFT code, 3 runs (3 to 6 atoms): 67 to 289 s each on 4 vCPUs (AMD EPYC, Intel Xeon).", "single points in four functionals, with PBE0's charges and bond orders, in the DFT code, 3 runs (3 to 6 atoms): 20 to 71 s each on 4 vCPUs (AMD EPYC).", "PBE0 single points without and with spin–orbit coupling, in the DFT code, 3 runs (3 to 6 atoms): 10 to 23 s each on 4 vCPUs (AMD EPYC).", "CCSD(T) in a triple-zeta basis, and MP2 in a quadruple-zeta one, in the DFT code (6 atoms): 29 s on 16 vCPUs (AMD EPYC).", "CCSD(T) in a triple-zeta basis, and MP2 in a quadruple-zeta one, in the DFT code (3 atoms): 14 s on 8 vCPUs (AMD EPYC).", "CCSD(T) in a triple-zeta basis, and MP2 in a quadruple-zeta one, in the DFT code (3 atoms): 20 s on 4 vCPUs (AMD EPYC).", "PBE0-D3(BJ) single points of the two unrelaxed fragments, in the DFT code (3 atoms): 6 s on 4 vCPUs (AMD EPYC)."]}